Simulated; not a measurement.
{"formula": "MgTi2O2(PO4)2", "space_group": "P2_1/c", "property": "point defect", "of": {"defect": "Li on Mg's site"}, "method": {"name": "HSE06 supercell at one k-point, with the atoms held where r²SCAN left them after a search in PBEsol, and corrected for its size", "program": "VASP 6.6.1, with our DFT code for the band gap and the permittivities, and pydefect 0.10.1 for the correction", "known_error": "Only two deep acceptors' levels were checked, which were 0.06 and 0.13 eV deeper than measured; it binds localised holes less deeply than our study in r²SCAN, by up to 2 eV in the widest gaps."}, "notes": ["Charges from +1 to −1 were calculated, in a supercell of 90 atoms whose images lie 10.4 Å apart. There, at one mean-value k-point, away from Γ, VASP relaxed eight defect structures with PBEsol, and then, with r²SCAN, the best at each charge that the defect held. A relaxation stops, often at its first step in the second functional, once it is predicted to gain under 4 meV more in the first or 8 meV in the second, and that gain is counted. One that runs out of steps may have up to 50 meV left. The size correction (after Kumagai and Oba) uses a static permittivity of 8.9 to 14.2 by axis.", "Only the nearest neighbours are listed, so longer bonds may be left out.", "In such a compound of Ti, HSE06's gap may be too wide as well as too narrow, and the levels' depths err with it.", "The remaining notes are on the crystal's structure and ground state.", "In a wide-gap oxide of Ti, V, Nb, Ta, Mo or W, the gap in r²SCAN is typically 0 to 15% below the measured edge of absorption, by our tests."], "caution": "Some of these results are doubtful; see the notes after them.", "values": {"host_band_gap_eV": 5.07, "stable_charges": [0, -1], "further_charges_may_be_stable": true, "transition_levels": [{"charges": "0/-1", "above_valence_band_eV": 1.08, "below_conduction_band_eV": 3.99}]}, "structure": {"cell": {"a": 7.36, "b": 7.404, "c": 7.323, "beta": 119.47}, "sites": [["Mg", "2a", 0, 0, 0], ["Ti", "4e", 0.2665, 0.2225, 0.793], ["P", "4e", 0.2444, 0.6216, 0.9947], ["O", "4e", 0.0593, 0.7481, 0.4134], ["O", "4e", 0.2139, 0.0034, 0.3136], ["O", "4e", 0.2313, 0.1607, 1.0015], ["O", "4e", 0.2592, 0.5083, 0.1768], ["O", "4e", 0.443, 0.7336, 0.0716]], "relaxed_in": "r²SCAN", "starting_structure": "a calculated one from the Materials Project"}, "ground_state": {"method": "r²SCAN", "program": "our DFT code", "energy_above_hull_meV_per_atom": 0, "magnetic_order": "none"}, "notes_on_the_results": {"notes": ["VASP then ran HSE06 on two of the defect's structures and on the perfect cell, with the atoms held. Those are the states that were stable in r²SCAN or might become so, and the hybrid hasn't tested any other charge. The valence-band top is the perfect cell's highest level, moved by r²SCAN's step from its k-point to the true top, and the gap of 5.1 eV is HSE06's by our DFT code.", "As the Fermi level rises through the gap, the defect's charge goes from 0 to −1. (0/−1) lies 1.08 eV above the valence-band top and 3.99 eV below the conduction-band bottom. No positive state was found to be stable in the gap (but no starting structure put a second hole into the first one's distortion).", "Counting from the valence-band top, the study from r²SCAN's energies, in the same gap, has (0/−1) at 1.22 eV. That study's energy at a charge of 0 isn't plain r²SCAN's, whose self-interaction tends to spread a carrier. The trapped hole's energy is taken from its orbital, as calculated in the same structure without that carrier.", "At a charge of −1, it has 6 O at 2.05 to 2.15 Å, where Mg had 6 O at 2.06 Å. At a charge of 0, with one unpaired electron and 81% of the atoms' spin on one O, it has 6 O at 2.03 to 2.15 Å, where Mg had 6 O at 2.06 Å.", "At a charge of 0, HSE06 leaves a force of 1.5 eV/Å, net of any in the perfect cell, on an atom, so that state might gain up to some tenths of an eV by relaxing. With self-interaction taken out, the study in r²SCAN traps a hole 1.22 eV from the valence-band top, at a charge of 0. Methods can differ by half an eV or more on such a carrier, even on one structure."]}, "run_times": {"this_property": ["Our DFT code, r²SCAN single point (30 atoms, 36 k-points): 15 s on 4 vCPUs (AMD EPYC).", "Our DFT code, HSE06 single point with band energies (30 atoms, 20 k-points, bands at 3 k-points): 1.8 min on 16 vCPUs (AMD EPYC).", "Our DFT code, r²SCAN single point with band energies (30 atoms, 64 k-points, bands at 4 k-points): 7 s on 16 vCPUs (AMD EPYC).", "Our DFT code, r²SCAN DFPT Γ-point phonons, permittivity and Born charges with their ground state (30 atoms, 36 k-points, further k-points of its own for the field's response): 82 s on 16 vCPUs (AMD EPYC).", "pydefect, finite-size charge corrections, 15 runs: 2 to 3 s each on 4 vCPUs (AMD EPYC), summing to 35 s.", "Its runs, timed or not, include those on the perfect crystal, and the semilocal search for the defect's structures."]}}